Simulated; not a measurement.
{"formula": "Li6Co2O7", "space_group": "P-1", "property": "Bader charges", "method": {"name": "r²SCAN+U (U = 2.3 eV on Co), with Bader's analysis of the density", "program": "our DFT code", "known_error": "In our tests on over 100 crystals, our DFT code's and VASP's mean charges of an element differed by 0.01 e in the median, and by about 0.3 e at most, in perchlorates, where our DFT code's match a calculation with all the electrons."}, "notes": ["Sites are numbered by element in the order of the structure's list, and are given only where an element's atoms differ by 0.05 e or more.", "A Bader charge is not an oxidation state: in a salt it's usually smaller, and in an alloy it also counts how the atoms share the space.", "Our own script averages the atoms' charges, and gives any maximum of the density on a bond between two like atoms of a non-metal or metalloid to those atoms.", "The remaining notes are on the crystal's structure and ground state.", "In our tests on oxides, the gap in r²SCAN with a U missed measured ones by 0.5 eV on average, and was about as often too wide as too narrow.", "r²SCAN+U can choose the wrong magnetic order, or give one to a crystal that really has none."], "values": {"mean_charges_e": {"Li": 0.89, "Co": 1.66, "O": -1.24}, "charges_of_unlike_sites_e": {"O1": -1.31, "O2": -1.23, "O3": -1.28, "O4": -1.16}, "mean_basin_volumes_Å3": {"Li": 2.9, "Co": 6.7, "O": 13.6}}, "structure": {"cell": {"a": 4.845, "b": 4.94, "c": 5.614, "alpha": 88.25, "beta": 73.31, "gamma": 79.48}, "sites": [["Li", "2i", 0.2649, 0.5772, 0.4416], ["Li", "2i", 0.2666, 0.1322, 0.1646], ["Li", "2i", 0.2816, 0.1356, 0.7038], ["Co", "2i", 0.2513, 0.6339, 0.9322], ["O", "1a", 0, 0, 0], ["O", "2i", -0.0036, 0.494, 0.2258], ["O", "2i", 0.4645, 0.7598, 0.6453], ["O", "2i", 0.4795, 0.714, 0.1211]], "relaxed_in": "r²SCAN+U (U = 2.3 eV on Co)", "starting_structure": "a calculated one from the Open Quantum Materials Database"}, "ground_state": {"method": "r²SCAN+U", "program": "our DFT code", "energy_above_hull_meV_per_atom": 47, "magnetic_order": "antiferromagnetic"}, "run_times": {"this_property": ["Our DFT code, r²SCAN+U single point with Bader charges (30 atoms, 160 k-points, spin-polarised): 59 s on 16 vCPUs (AMD EPYC)."]}}